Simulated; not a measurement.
{"series": "A molecule parts over two of the surface's atoms (the etchant: HX; the proton's relay: none; the surface: bare anatase TiO₂(101); the earlier steps: 1 × HX on one Ti; the atoms to which its halves are drawn: Ti and O)", "what_changes": "the halogen X", "about": "These values are gathered from the members' own records, and the series may have further members that aren't given here. A pair of members is compared in the methods that have both. The methods disagree on it if two put it in opposite orders, each by more than any stated margin, and it's otherwise too close to tell if one is within that margin. Signs are counted likewise. A percentage is null where the mean size is within the margin. Agreement between methods doesn't show that they're right.", "quantities": [{"quantity": "the adsorption energy, in eV", "methods_and_checks": ["Plane-wave PAW DFT on slabs in the DFT code, with no zero-point terms. A learned potential proposed the structures, r²SCAN+rVV10 converged them, and any other method is a single point on those. This sort of step hasn't been checked against measurements. Where 17 saddles from the same search were set against experiments, mostly for small molecules on silicon and metals, r²SCAN+rVV10's energy from the gas was off by 0.38 eV on average (70% of their mean size), and too low in 16. RPBE has no dispersion term, so can put a state that dispersion binds, as it does a large adsorbed molecule, far too high. The methods' agreement is therefore also counted without it."], "members": [{"member": "F", "HSE06-D3(BJ)": -0.71, "rev-vdW-DF2": -0.68, "RPBE": -0.22, "ωB97M-V": -0.75}, {"member": "Cl", "note": "Its own record lists a doubt. Its path starts after some of the surface's atoms have changed their bonds, whose barrier wasn't calculated.", "HSE06-D3(BJ)": -0.73, "rev-vdW-DF2": -0.62, "RPBE": -0.11, "ωB97M-V": -0.64}]}]}